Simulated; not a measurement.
{"material": "amorphous La₅₁Nb₄₉ oxide", "nominal_atomic_percent": {"La": 17.06, "Nb": 16.39, "O": 66.56}, "how_its_cells_were_made": "The learned potential PET-MAD-S 1.6 cooled 6 melts of about 102 atoms (starting temperature 3600 to 4300 K) at 80 to 94 K/ps, with its pressure corrected to DFT's, to 45% of their starting temperature, and then to 300 K in a few ps. VASP, in r²SCAN+rVV10 without spin, then relaxed each glass's atoms and volume at 0 K. Springs kept the hot anions from pairing. So fast a quench leaves more disorder than a real glass has, and the composition may really crystallise or unmix.", "cell": "Number 3 of 6. One cell's values scatter about the glass's.", "atoms_in_the_cell": {"La": 17, "Nb": 17, "O": 68}, "structure": {"method": "A learned potential's quench, last relaxed in r²SCAN+rVV10 by our DFT code.", "cubic_cell_side_angstrom": 11.359, "positions_angstrom": {"La": [[2.09, 9.18, 3.41], [8.29, 5.23, 8.7], [8.14, 5.11, 1.12], [0.21, 6.46, 5.34], [6.29, 1.67, 9.95], [8.59, 11.16, 1.16], [2.49, 5.8, 8.8], [8.66, 10.0, 8.8], [5.38, 4.07, 5.66], [0.26, 2.88, 7.15], [1.0, 9.42, 7.55], [5.39, 6.93, 3.11], [0.77, 10.8, 11.1], [10.0, 10.92, 5.41], [6.15, 10.19, 5.04], [4.48, 11.13, 1.19], [11.29, 3.02, 2.22]], "Nb": [[2.75, 7.99, 0.15], [2.24, 2.57, 10.33], [8.65, 4.91, 4.68], [5.22, 5.18, 10.53], [3.95, 7.95, 6.11], [10.31, 2.33, 10.5], [7.14, 1.76, 3.6], [10.72, 7.31, 9.63], [9.87, 8.37, 2.61], [4.42, 3.52, 1.85], [6.51, 8.57, 11.16], [2.32, 4.07, 4.28], [7.78, 1.87, 6.85], [2.46, 0.91, 4.75], [4.26, 9.45, 8.93], [8.44, 7.8, 5.96], [3.92, 0.93, 7.48]], "O": [[7.52, 0.59, 8.14], [8.9, 1.08, 10.37], [6.34, 0.22, 2.91], [3.99, 0.08, 5.52], [2.73, 0.96, 11.18], [0.17, 7.87, 3.34], [10.57, 10.77, 7.57], [9.61, 1.75, 6.52], [4.48, 9.19, 10.98], [3.94, 4.9, 3.64], [9.65, 3.51, 0.45], [8.73, 7.19, 1.77], [1.7, 3.71, 8.81], [2.27, 9.67, 1.09], [4.95, 5.07, 8.74], [3.53, 2.63, 4.96], [10.1, 4.59, 5.96], [3.4, 7.81, 8.0], [6.64, 6.66, 10.88], [6.02, 8.76, 1.62], [2.65, 3.13, 2.28], [7.59, 3.17, 5.14], [9.7, 6.05, 10.53], [7.82, 6.04, 6.49], [3.81, 2.16, 8.93], [3.71, 3.93, 11.06], [4.27, 8.73, 4.33], [5.53, 1.75, 6.74], [10.85, 9.18, 9.76], [0.88, 4.95, 3.48], [10.81, 1.05, 0.84], [1.17, 7.14, 10.78], [3.89, 6.68, 10.61], [8.04, 9.61, 6.52], [6.94, 5.34, 3.89], [5.43, 5.1, 1.34], [3.15, 7.41, 1.86], [8.61, 1.83, 2.56], [5.15, 2.1, 0.91], [4.95, 11.25, 8.91], [2.15, 1.41, 6.85], [7.04, 8.05, 4.73], [2.89, 0.17, 3.09], [1.08, 10.86, 5.04], [1.05, 2.38, 4.42], [9.3, 6.77, 4.42], [9.44, 4.39, 3.11], [0.57, 1.47, 9.63], [2.4, 9.31, 9.79], [3.04, 10.49, 7.69], [10.32, 8.47, 5.96], [6.5, 11.16, 11.33], [8.97, 9.8, 3.45], [2.05, 8.05, 5.68], [6.83, 4.09, 10.53], [0.43, 6.83, 8.13], [0.9, 3.3, 0.05], [6.17, 8.9, 9.25], [5.15, 9.17, 6.91], [7.64, 0.67, 5.15], [9.18, 7.54, 8.37], [1.97, 4.79, 6.01], [5.68, 2.95, 3.31], [10.51, 9.5, 1.28], [7.27, 3.37, 7.81], [8.25, 9.18, 11.06], [4.71, 6.34, 5.77], [10.01, 3.43, 8.99]]}}, "density": {"method": "The volume that VASP's r²SCAN+rVV10 gave after the learned potential's quench.", "known_error": "It was 4% from the measured density (root mean square) in 45 oxide glasses and dense films.", "g_per_cm3": 5.7}, "thermal_conductivity": {"method": "Calculated by the harmonic theory of Allen and Feldman, in r²SCAN+rVV10 without spin, by our plane-wave PAW DFT code. That relaxed the cell's atoms again at its volume, to 0.003 eV/Å, and found its force constants by perturbation theory, at 500 eV and Γ. They were interpolated to 4×4×4 wavevectors, with the long-ranged forces of the Born charges. A mode's diffusivity sums its couplings to the others by the heat flux, and we gave that sum's delta function a Gaussian's standard deviation of 0.95 meV, which is four spacings of the lower half of the modes. The modes have Bose–Einstein statistics, and the structure is frozen at every temperature. Anharmonicity, the long free paths of sound waves, any electrons' heat and a film's interfaces are left out.", "known_error": "It usually reads low, and it failed its check on films. For about 55 bulk oxide glasses at room temperature, it gave a median 0.8 of the measured value, and 0.65 to 1.1 for eight in ten. About a quarter of those were measured as diffusivities, which we multiplied by our own heat capacities. For 19 oxide and nitride films the median was 0.8 too, but that range was 0.5 to 1.6, and it predicted the changes between one laboratory's films no better than assuming none. In–Zn and In–Ga–Zn oxides read 0.45 to 0.75, and no oxide of Hf or Zr could be checked. Other temperatures are nearly unchecked, and the cold values can be much lower still, as Si₃N₄'s was at 100 K.", "cautions": ["Some of these results are doubtful; see the notes after them."], "at_300_k_w_per_m_k": 0.753, "along_x_y_and_z_at_300_k_w_per_m_k": [0.782, 0.762, 0.715], "by_temperature_w_per_m_k": {"100 K": 0.401, "150 K": 0.537, "200 K": 0.634, "250 K": 0.703, "300 K": 0.753, "400 K": 0.816, "500 K": 0.852, "600 K": 0.873}, "notes_on_the_results": {"cautions": ["In this cell, some interpolated modes away from Γ are imaginary, and are left out."]}}, "dielectric_response": {"method": "Perturbation theory in r²SCAN+rVV10 by our DFT code, on a shifted 2×2×2 mesh, with the ions' part from the harmonic modes at Γ. One soft mode can dominate that part in a cell.", "known_error": "These weren't themselves checked against measurements. In 356 oxide cells both constants were a median 2% above those of a method in VASP, whose static constant erred by about 25% against measured oxides. That one was 1.6 to 1.8 times too high for five of nine films with much La or Zr, and only 0.4 to 0.6 of the four highest measured constants, those of Nb₂O₅, SrTa₂O₆, LaLuO₃ and a bismuth borate.", "electronic_dielectric_constant": 4.53, "static_dielectric_constant": 33.5, "mean_born_charges_e": {"La": 4.44, "Nb": 5.59, "O": -2.51}}, "run_times": ["r²SCAN+rVV10 relaxation, perturbation theory with a field and Allen–Feldman sums in our DFT code (102 atoms): 640 s on 16 vCPUs (AMD EPYC)."]}